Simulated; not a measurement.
{"formula": "AlSiCN", "space_group": "P3m1", "property": "vacancy", "of": {"defect": "Al vacancy", "charge": 0}, "method": {"name": "r²SCAN supercell, relaxed in a fixed cell", "program": "dft", "known_error": "In 25 pure metals the vacancy's energy was 0.3 eV from the measured one on average and up to 1.1 eV off, and five vacancies other than O's in compounds with a gap were 0.2 to 1.1 eV too low; no alloy or metallic compound was checked, and of magnetic compounds only two oxides, whose O vacancies were 0.3 and 0.9 eV too high."}, "notes": ["It is in a supercell of 96 atoms that repeats every 10.0 Å.", "In the compound the chemical potential of Al is at most its element's, and wherever it is lower, the vacancy costs less by as much.", "Only the neutral defect was calculated, though in a crystal with a gap a charged one may cost less.", "The remaining notes are on the crystal's structure and ground state.", "The gap in r²SCAN is typically 20 to 30% too narrow, by our tests."], "caution": "Some of these results are doubtful; see the notes after them.", "values": {"formation_energy_with_its_atom_put_in_its_element_eV": 8.4, "the_same_with_no_atom_moved_eV": 9.06, "element_as": "fcc Al (space group Fm-3m)", "change_of_net_moment_muB": 3.0}, "structure": {"cell": {"a": 3.091, "c": 5.022}, "sites": [["Al", "1a", 0, 0, 0], ["Si", "1b", "1/3", "2/3", 0.4894], ["C", "1a", 0, 0, 0.6011], ["N", "1b", "1/3", "2/3", 0.1293]], "relaxed_in": "r²SCAN", "starting_structure": "a calculated one from the Materials Project"}, "ground_state": {"method": "r²SCAN", "program": "dft", "energy_above_hull_meV_per_atom": 38, "magnetic_order": "none"}, "notes_on_the_results": {"notes": ["Relaxing moves the nearest atoms: 3 N by 0.16 Å outwards; 1 C by 0.19 Å outwards.", "The crystal's gap in r²SCAN is 3.88 eV, and the vacancy leaves 1.0 empty states in it, about 1.6 eV above the valence band, and 2.0 empty states about 0.2 eV above the valence band.", "Many real oxides, nitrides and halides trap a hole on one or two anions beside a cation's vacancy, and a functional without exact exchange tends to spread it. So such a vacancy's empty levels may lie much deeper in the gap, and nothing here shows that it is a shallow acceptor.", "A learned potential (PET-OMat) gave DFT its first guess, and found no other low minimum by pushing the atoms around this vacancy. Two further starting structures for DFT had a new bond between two of the vacancy's anions, or one anion moved into the empty site. Those gave no clearly lower form. Also relaxed: the same site from a starting structure with an anion in the empty site, 2.72 eV higher (its largest move is N's 2.02 Å, its shortest new contact is C–N at 1.51 Å and its highest filled level lies about 0.3 eV above the valence band)."]}, "run_times": {"this_property": ["The learned potential PET-OMat, relaxations of a supercell with a vacancy (95 atoms, 1 defect position): 40 s on 16 vCPUs (Intel Xeon).", "r²SCAN relaxation in a fixed cell, 7 runs (2×2×2 k-mesh): from 17 s (96 atoms, 4 steps) to 2.7 min (95 atoms, spin-polarised, 7 steps) on 16 vCPUs (Intel Xeon), summing to 7.9 min.", "r²SCAN single point, 12 runs (95 atoms, spin-polarised): from 22 s (2×2×2 k-mesh) to 2.4 min (3×3×3 k-mesh) on 16 vCPUs (Intel Xeon), summing to 12 min.", "r²SCAN single point, 2 runs (4 atoms): 3 s (648 k-points) and 4 s (192 k-points) on 4 vCPUs (Intel Xeon 6975P-C).", "Together these used 5.6 vCPU-hours.", "Its runs, timed or not, include those on the perfect crystal, but not any shared ones behind its element's energy."]}}